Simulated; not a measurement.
{"formula": "SrMgZn2Ge2", "space_group": "P-3m1", "property": "band gap", "method": {"name": "HSE06, without phonons or spin–orbit coupling", "program": "dft", "known_error": "In our tests HSE06 closed several narrow gaps, of up to 0.3 eV, and an optical one of 0.75 eV. A zero can also be false where the real crystal has a lower symmetry."}, "values": {"band_gap_eV": 0.0}, "structure": {"cell": {"a": 4.271, "c": 7.896}, "sites": [["Sr", "1a", 0, 0, 0], ["Mg", "1b", 0, 0, 0.5], ["Zn", "2d", "1/3", "2/3", 0.3124], ["Ge", "2d", "1/3", "2/3", 0.7319]], "relaxed_in": "r²SCAN", "starting_structure": "a calculated one from the Alexandria database"}, "ground_state": {"method": "r²SCAN", "program": "dft", "energy_above_hull_meV_per_atom": 43, "band_gap_eV": 0.0, "magnetic_order": "none"}, "notes_on_the_results": {"notes": ["The valence and conduction bands overlap, by at least 0.39 eV."]}, "run_times": {"this_property": ["HSE06 single point with band energies (6 atoms, 196 k-points, bands at 7 k-points): 16 s on 16 vCPUs (Intel Xeon)."]}}